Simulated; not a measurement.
{"formula": "C9H12Br2CuN4O3", "space_group": "P-1", "property": "effective masses", "method": {"name": "r²SCAN+rVV10 without spin–orbit coupling or phonons, as the bare bands' conductivity masses, averaged over each edge's carriers at 300 K", "program": "The DFT code and BoltzTraP2 26.3.1"}, "notes": ["A carrier's mass is the harmonic mean over directions.", "The distance to the next band is the least at one k-point, among the states within 0.1 eV of the edge.", "The moments are held in their order, which a real crystal may have lost at 300 K. Another order, even of nearly the same energy, can halve or double a heavy mass.", "Values are capped at 50 mₑ. A heavier mass is only rough, and the interpolation's noise can make it far too light.", "Coordinates of k are in the reciprocal axes of the conventional cell.", "The remaining notes are on the crystal's structure and ground state.", "r²SCAN binds monovalent Cu in oxides too weakly against divalent Cu and the metal, by about 0.1 eV for each Cu atom in our test against measurement. So it makes Cu₂O unstable against CuO and Cu, though the real one is stable. r²SCAN binds monovalent Cu in halides too weakly against divalent Cu and the metal, by 0.3 to 0.5 eV for each Cu atom in our tests against measurement. So it makes the real CuCl, CuBr and CuI unstable, and halides with less Cu too stable.", "Without a U, the gap in r²SCAN+rVV10 of a compound with moments on an open d shell can be several times too narrow.", "r²SCAN+rVV10 can choose the wrong magnetic order, or give one to a crystal that really has none."], "caution": "Some of these results are doubtful; see the notes after them.", "structure": {"cell": {"a": 7.5, "b": 8.684, "c": 10.546, "alpha": 95.03, "beta": 97.17, "gamma": 108.29}, "sites": [["Cu", "2i", 0.228, 0.2323, 0.1845], ["C", "2i", 0.0219, 0.9603, 0.3028], ["C", "2i", 0.0284, 0.8578, 0.4007], ["C", "2i", 0.0957, 0.3409, 0.9705], ["C", "2i", 0.1559, 0.0705, 0.7791], ["C", "2i", 0.1746, 0.9786, 0.8841], ["C", "2i", 0.2089, 0.875, 0.4845], ["C", "2i", 0.3012, 0.2888, 0.6602], ["C", "2i", 0.3174, 0.1989, 0.7593], ["C", "2i", 0.4932, 0.754, 0.1552], ["O", "2i", 0.1811, 0.0707, 0.2969], ["O", "2i", 0.252, 0.3676, 0.043], ["O", "2i", 0.3774, 0.8499, 0.1921], ["N", "2i", 0.0344, 0.86, 0.9088], ["N", "2i", 0.0622, 0.7796, 0.0097], ["N", "2i", 0.0784, 0.426, 0.874], ["N", "2i", 0.1312, 0.2573, 0.5853], ["H", "2i", 0.0457, 0.5899, 0.1853], ["H", "2i", 0.1273, 0.3277, 0.5108], ["H", "2i", 0.1906, 0.816, 0.0739], ["H", "2i", 0.1855, 0.8003, 0.5624], ["H", "2i", 0.1959, 0.5147, 0.8579], ["H", "2i", 0.284, 1.0033, 0.5227], ["H", "2i", 0.3019, 0.8357, 0.4264], ["H", "2i", 0.3118, 0.011, 0.9461], ["H", "2i", 0.4189, 0.3869, 0.6381], ["H", "2i", 0.4125, 0.6283, 0.1638], ["H", "2i", 0.4502, 0.9669, 0.209], ["H", "2i", 0.4903, 0.2408, 0.946], ["Br", "2i", 0.1924, 0.4668, 0.3485], ["Br", "2i", 0.4366, 0.7465, 0.789]], "relaxed_in": "r²SCAN+rVV10", "starting_structure": "a measured one from the Crystallography Open Database"}, "values": {"electron_mass_mₑ": 42, "electron_masses_by_direction_mₑ": {"along a": 17, "at 7° from [01−1]": "over 50", "at 22° from [111]": "over 50"}, "electron_density_of_states_mass_mₑ": 14, "effective_density_of_conduction_states_at_300_K_per_cm3": 1.3e+21, "conduction_bottom_at": "zone-boundary point k = (0.5, −0.5, 0)", "distance_to_the_next_conduction_band_of_its_spin_eV": 0.62, "hole_mass_mₑ": 15, "hole_masses_by_direction_mₑ": {"at 5° from [1−10]": 8.3, "at 17° from [110]": 16, "at 10° from the normal to the ab plane": 41}, "hole_density_of_states_mass_mₑ": 9.4, "effective_density_of_valence_states_at_300_K_per_cm3": 7.2e+20, "valence_top_at": "Γ", "distance_to_the_next_valence_band_of_its_spin_eV": 0.16}, "ground_state": {"method": "r²SCAN+rVV10", "program": "dft", "energy_above_hull_meV_per_atom": 213, "magnetic_order": "antiferromagnetic", "kind_of_order_is_decided_in_this_method": false}, "notes_on_the_results": {"notes": ["Electrons, whose edge lies at the zone-boundary point k = (0.5, −0.5, 0): 16.9 mₑ along a, 90 at 7° from [01−1] and 1600 at 22° from [111], with a harmonic mean of 42.3. Their density-of-states mass, with all bands and valleys, is 13.6 mₑ. At the edge's own wavevector, the next band of its spin lies 0.72 eV higher. Among the states within 0.1 eV of the edge, that vertical distance falls to about 0.62 eV.", "HSE06 puts the conduction bottom at zone-boundary point k = (0.5, 0, 0), so the electrons' masses may differ from these.", "HSE06 puts the valence top at zone-boundary point k = (0, 0.5, 0), so the holes' masses may differ from these.", "The gap of these bands, 1.23 eV, is well under HSE06's, 2.66, but HSE06 can overstate the gaps of such compounds, so either may be the nearer.", "The remaining notes are on the crystal's structure and ground state.", "The magnetic order is undecided, since the lowest states are too close to rank with confidence."], "on_the_method": {"known_error": "We have no test on magnets or on crystals of molecules or on bands as narrow as its electrons' and holes', whose masses depend strongly on the functional, and whose real carriers often hop as small polarons."}}, "run_times": {"this_property": ["r²SCAN+rVV10 single point with band energies, 4 runs (62 atoms, 60 k-points, spin-polarised): from 2.1 min (bands at 50 k-points) to 8.4 min (bands at 320 k-points) on 16 vCPUs (AMD EPYC), summing to 20 min.", "BoltzTraP2, band interpolation and Boltzmann transport (62 atoms, 10 bands, 192 irreducible k-points): 3 s on 4 vCPUs (AMD EPYC).", "Together these used 5.3 vCPU-hours."]}}